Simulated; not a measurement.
{"step": "CH3C(C)NCCHN* → CH3C(C)NC* + HCN*", "covered_by": "Al*, 13 in the cell, or 14.3 a nm²", "face": "CoAl(110)", "about": "Part of a network of reactions for the thermal atomic layer deposition of CoAl on itself. The slab was cut from the crystal at rev-vdW-DF2's lattice (a = 2.839 Å), and is 6.2 Å thick, with its lowest 50% of atoms held and Al and Co outermost. It's the face that NiAl and RhAl have lowest in rev-vdW-DF2, and its surface energy is 5% above that of CoAl's own lowest, (210), at the middle of the film's range of chemical potentials. In rev-vdW-DF2's tests of this slab with Cl, CO and an adatom, a finer k-mesh than the energies' moved an energy of adsorption by up to 0.02 eV (0.8%), a wider cell (where the site was the same) by 0.006 eV (0.3%), and more held layers by 0.04 eV (1.9%), where the percentages are of those energies' mean size. The clean slab has no moment in rev-vdW-DF2, but r²SCAN+rVV10 has a magnetic state that is 41 meV an atom lower, which isn't used.", "method": "Plane-wave PAW DFT in our DFT code. rev-vdW-DF2 made the structures and vibrations, from starts that learned potentials proposed, and r²SCAN+rVV10, optB88-vdW and RPBE are single points on those structures. optB88-vdW is close kin to rev-vdW-DF2, so their agreement shows little. RPBE has no dispersion, so it binds large fragments too weakly, to the slab and to each other. A star marks what is adsorbed. Energies are electronic, with no zero-point energy unless they say so. PET-MAD ran with D3 dispersion. The slab is Al32Co32, with its lowest 32 atoms held, in a cell of 0.91 nm² by 25 Å, with a dipole correction. Its k-mesh is 2×2 shifted for structures and 3×3 shifted for energies, which are extrapolated from a Gaussian smearing of 0.2 eV. Each energy had a search for lower electronic states. rev-vdW-DF2's also tested for a magnet, and the other methods have spin only where it found one. In a bond or a structure the slab's atoms are marked (s) and the layer's (l), and z is from the slab's highest atom under the layer alone. Atoms count as bonded within 1.22 times the sum of their covalent radii plus 0.1 Å, and hollows of different stacking aren't told apart. Wavenumbers are with the slab held still, so by the reduced mass the stretch of a bond to one of its atoms is too low, by up to about half where that atom is much the lighter. The layer is held still too, so the stretch of a heavy atom's bond to one of its light atoms can be several times too low. The layer serves as the surface. Its atoms stay near their places in the lowest arrangement found in which all touch the slab, and none of the slab's moves by over about 1.8 Å. Each energy is taken against that layer alone. Whatever the equation names is added to the whole layer. Whether such a layer would form, or last at a process's temperature, isn't tested here. Each reactant and product is at its lowest found, in a cell of its own with the whole layer.", "the_layer_alone_in_rev-vdW-DF2": {"copies_by_their_bonds": {"Al to 2 Al and 2 Co": 8, "Al to 2 Al": 3, "no bond to the slab": 2}, "contacts_of_bonding_length_between_copies": {"Al–Al": 30}}, "search": "The learned potential PET-MAD began 18 scans and 40 guesses with the bonds half made, and refined the lowest. DFT tried 2 of its lowest paths, and a lower one may exist. Moves between sites are taken to be faster than the step.", "known_errors": ["Against 15 barriers of small molecules on Ru, Rh, Ir and NiAl, derived from measurements (three are those of functionals that match molecular beams, one of them RPBE), the mean absolute error was 0.41 eV (46% of the mean size) in rev-vdW-DF2, 0.50 (55%) in r²SCAN+rVV10, 0.35 (39%) in optB88-vdW and 0.16 (18%) in RPBE. On average rev-vdW-DF2 put the 7 from the gas 0.56 eV (77%) too low, the 5 splittings on the surface 0.29 eV (31%) too low and the 3 recombinations 0.28 eV (22%) too high. In rev-vdW-DF2, 29 differences between them of over 0.2 eV (0.87 on average) were 58% off, and 86% had the right sign. So rev-vdW-DF2 missed our pass mark (0.2 eV and 25%, with differences under 50% off and 85% right in sign). RPBE met it. Trends between faces are barely tested. No measured case had a halogen, a precursor or a large ligand, or was on Mo or a silicide.", "That check is of clean faces. Among spectators only two values were checked, water's binding among O on Ru and CO's barrier to burning among O on Rh (with 0.44 of a layer, against the measured 0.5), and the mean absolute error was 0.18 eV (20% of the mean size) in rev-vdW-DF2, 0.33 (37%) in r²SCAN+rVV10, 0.18 (21%) in optB88-vdW and 0.27 (30%) in RPBE. These are too few for a pass.", "A lower arrangement may exist. A fragment that is no step's reactant has seldom had such a start.", "Of 161 random states and tops on covered faces, a search twice as long from another seed found one lower by over 0.1 eV for 29 (18%), by 1.12 eV at most, and only a higher one for 25. It found one for 1 of the 2 that had none.", "In 14 random cases with no spin in the narrower cells, VASP's r²SCAN+rVV10 gave the saddles' heights over their two ends within 0.008 eV of this program's on average (1.0% of their mean size), and 0.04 eV at worst."], "outcome": "The top is a saddle that was converged on DFT's forces, with a negative curvature along its mode. DFT relaxations from its two sides gave the structures before and after it. Those could stop at 0.05 eV/Å, so either may be a shelf and no true minimum.", "top_above_the_reactants_eV": {"covered": {"rev-vdW-DF2": 1.85, "r²SCAN+rVV10": 1.72, "optB88-vdW": 1.85, "RPBE": 1.68, "range": "0.17 eV, 10% of their mean size (0.13 eV without RPBE)"}, "clean": {"rev-vdW-DF2": 1.28, "r²SCAN+rVV10": 1.28, "optB88-vdW": 1.38, "RPBE": 1.17}}, "top_above_the_products_eV": {"covered": {"rev-vdW-DF2": 1.13, "r²SCAN+rVV10": 0.77, "optB88-vdW": 1.26, "RPBE": 1.06, "range": "0.49 eV, 46% of their mean size (0.49 eV without RPBE)"}, "clean": {"rev-vdW-DF2": 1.72, "r²SCAN+rVV10": 1.88, "optB88-vdW": 1.72, "RPBE": 1.69}}, "reaction_energy_eV": {"covered": {"rev-vdW-DF2": 0.72, "r²SCAN+rVV10": 0.95, "optB88-vdW": 0.58, "RPBE": 0.62, "range": "0.37 eV, 52% of their mean size (0.37 eV without RPBE)", "signs": "agree"}, "clean": {"rev-vdW-DF2": -0.44, "r²SCAN+rVV10": -0.6, "optB88-vdW": -0.35, "RPBE": -0.53}}, "rise_of_the_top_from_the_clean_face_eV": {"rev-vdW-DF2": 0.72, "r²SCAN+rVV10": 0.82, "optB88-vdW": 0.37, "RPBE": 0.67, "range": "0.45 eV, 70% of their mean size (0.45 eV without RPBE)", "signs": "agree"}, "rates": {"about": "By transition-state theory, at kT/h over the highest in free energy of the top and the two sides, with no tunnelling, diffusion or count of equivalent paths. Where two fragments meet, a constant is per site, and is to be multiplied by both coverages. The adsorbate's atoms vibrate harmonically on a rigid slab, with imaginary modes and those under 50 cm⁻¹ raised to that, which understates the entropy of what is loosely bound. They leave out the layer's own vibrations and the entropy of its arrangements.", "°C": [200, 300, 400], "forward": {"rev-vdW-DF2_zero_point_change_to_the_top_eV": -0.1, "rev-vdW-DF2_prefactor_over_the_top_at_300_°C_per_s": "2.5e+13", "log10_rate_constant_per_s": {"rev-vdW-DF2": [-5.3, -2.0, 0.4], "r²SCAN+rVV10": [-4.0, -0.9, 1.3], "optB88-vdW": [-5.3, -1.9, 0.4], "RPBE": [-3.5, -0.5, 1.7], "range": [1.8, 1.5, 1.3], "range_without_RPBE": [1.3, 1.1, 0.9]}}, "backward": {"rev-vdW-DF2_zero_point_change_to_the_top_eV": -0.02, "rev-vdW-DF2_prefactor_over_the_top_at_300_°C_per_s": "2.2e+13", "log10_rate_constant_per_s": {"rev-vdW-DF2": [1.5, 3.6, 5.1], "r²SCAN+rVV10": [5.3, 6.8, 7.8], "optB88-vdW": [0.1, 2.5, 4.1], "RPBE": [2.2, 4.2, 5.6], "range": [5.2, 4.3, 3.7], "range_without_RPBE": [5.2, 4.3, 3.7]}}}, "in_rev-vdW-DF2": {"apart": {"CH3C(C)NCCHN*": "C to 3 Al; N to 1 Al; C to 2 Al; C to 1 Al; N to 3 Al", "HCN*": "C to 2 Al; N to 3 Al", "CH3C(C)NC*": "C to 3 Al (×2)"}, "along_the_path": {"before": {"eV_against_the_top_on_the_structures_mesh": -1.43, "parting_C8–C9_Å": 1.42, "bonded": "C to 3 Al; C to 2 Al; N to 2 Al"}, "top": {"eV_against_the_top_on_the_structures_mesh": 0.0, "parting_C8–C9_Å": 2.27, "bonded": "C to 3 Al (×2); C to 1 Al; N to 3 Al"}, "after": {"eV_against_the_top_on_the_structures_mesh": -0.02, "parting_C8–C9_Å": 2.59, "bonded": "C to 3 Al (×2); C to 1 Al; N to 3 Al"}}, "at_the_top": {"bonds_to_the_slab_Å": {"C1–Al(l)": [2.01, 2.03, 2.06], "C8–Al(l)": [1.95], "C9–Al(l)": [2.04, 2.33, 2.43], "N11–Al(l)": [1.95, 1.95, 1.96]}, "own_bonds_Å": {"C1–C2": 1.41, "C2–C3": 1.5, "C2–N7": 1.37, "N7–C8": 1.23, "C9–N11": 1.48}, "bader_charge_e": "not given, as its basins were doubtful", "work_function_eV": {"the_layer_alone": 4.09, "with_it": 4.01}, "wavenumbers_cm-1": "118i 78 106 175 175 223 269 278 309 357 373 423 455 527 553 568 652 811 857 887 979 995 1173 1176 1313 1349 1415 1421 1693 2917 2932 2961 3030", "structure_Å": "C1 0.00 0.00 3.14; C2 -0.04 0.19 4.53; C3 0.64 -0.69 5.53; H4 1.65 -0.97 5.18; H5 0.72 -0.20 6.51; H6 0.08 -1.63 5.65; N7 -0.73 1.26 5.04; C8 -1.56 2.04 4.58; C9 -3.09 0.97 3.29; H10 -3.24 0.49 4.27; N11 -4.01 2.12 3.11; Al(l) 1.57 1.03 2.37; Al(l) 0.91 -1.43 2.06; Al(l) -1.50 0.86 2.02; Al(l) -2.52 3.33 3.47; Al(l) -3.58 -0.92 2.03; Al(l) -4.79 3.47 1.92; Al(l) -5.60 1.19 2.48"}}, "doubts": ["Some of these results are doubtful; see the notes after them."], "notes_on_the_results": {"doubts": ["In rev-vdW-DF2 1 of 5 starts of CH3C(C)NCCHN* didn't stay as they were. The lowest of those moved an atom of the surface by 2.0 Å, 0.10 eV below the given state, which may be short-lived.", "CH3C(C)NC* on the clean face has a moment, but r²SCAN+rVV10 would make the whole slab a magnet. So that method ran without spin, and its energy includes rev-vdW-DF2's change with spin, of -0.01 eV.", "CH3C(C)NC* on the clean face had the program's warning on its electronic state: unconfirmed state.", "The top moves an atom of the slab or the layer by 1.12 Å, so it doesn't simply lie on the face as that was cut.", "The clean face's top has a moment, but r²SCAN+rVV10 would make the whole slab a magnet. So that method ran without spin, and its energy includes rev-vdW-DF2's change with spin, of -0.00 eV.", "In rev-vdW-DF2 the minimum just after the top is shallow, and lies about 1.11 eV above the products' own states. The way on from there wasn't followed, so the barrier may be too low."]}, "run_times": ["a search for a fragment's layers with the learned potential PET-MAD (84 atoms): 1,540 s on 16 vCPUs (AMD EPYC).", "anneals by molecular dynamics, and relaxations with a learned potential, and not DFT (77 atoms): 107 s on one shared H100.", "relaxations with a learned potential, and not DFT (77 atoms): 1 s on one shared H100.", "rev-vdW-DF2 relaxation of a slab in our DFT code, 5 runs (77 atoms): 40 to 62 s each on 16 vCPUs (AMD EPYC).", "rev-vdW-DF2 single point on a slab in our DFT code, with a search for lower electronic states, 4 runs (77 to 88 atoms): 25 to 729 s each on 16 vCPUs (AMD EPYC, Intel Xeon).", "a search for a fragment's poses with the learned potential PET-MAD (88 atoms): 826 s on 16 vCPUs (AMD EPYC).", "a search for a step's saddles with the learned potential PET-MAD (88 atoms): 1,095 s on 16 vCPUs (AMD EPYC).", "rev-vdW-DF2 search for a saddle and its ends in our DFT code, with the learned potential PET-MAD choosing the steps (88 atoms): 686 s on 16 vCPUs (AMD EPYC).", "r²SCAN+rVV10 single point on a slab in our DFT code, with a search for lower electronic states, 2 runs (77 to 88 atoms): 115 to 124 s each on 16 vCPUs (AMD EPYC, Intel Xeon).", "optB88-vdW single point on a slab in our DFT code, with a search for lower electronic states, 2 runs (77 to 88 atoms): 28 to 29 s each on 16 vCPUs (AMD EPYC).", "RPBE single point on a slab in our DFT code, with a search for lower electronic states, 2 runs (77 to 88 atoms): 29 to 56 s each on 16 vCPUs (AMD EPYC, Intel Xeon).", "rev-vdW-DF2 force constants of an adsorbate by finite differences in our DFT code, 2 runs (88 atoms): 277 to 820 s each on 16 vCPUs (AMD EPYC, Intel Xeon)."]}